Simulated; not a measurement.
{"formula": "TbCoSi3", "space_group": "I4mm", "property": "orbital make-up of the electronic states", "method": {"name": "r²SCAN, with Löwdin's projections of the states", "program": "our DFT code", "known_error": "In our tests on 61 crystals, our DFT code and VASP agreed within 0.05 eV on a centre and 1 point on a share nine times in ten, but another choice of orbitals often changes a share by 10 to 60% of itself, and typically moves a centre by 0.1 eV, or by 0.3 for an early metal's d and 0.7 for a metal's p."}, "notes": ["Our DFT code projects the states on free atoms' orbitals, made orthogonal by Löwdin's method, and our own script averages over energy, so counts and shares are approximate.", "A shell's centre is the mean energy of the middle 80% of its filled states, over all its element's atoms, and its marks are the means around their 10% and 90% points. Its count includes its share of the bonds, so a formally empty shell has one too.", "Energies are from the Fermi level, and states are counted down to −12 eV, or −17 for Tb 5d and Si 3p. A shell may have gaps between its marks, so its centre is a mean and needn't be a level. Weight in a distant band can pull a mark far out, and the centre too.", "Densities of states are of both spins, and are converged to about 5%, except beside narrow peaks and in dips. Those at the Fermi level are averaged over about 0.1 eV, so beside a steep edge they take in its tail.", "The rest of the states lies in shells that aren't named, such as most elements' outer s, or in no orbital, as between the atoms. Most metals' empty p shells aren't projected on, so their neighbours' counts and shares take in part of that weight.", "The d shell of Tb is wide enough to take in part of the neighbours' states, so its weight in the filled states and at the Fermi level can be too high.", "The remaining notes are on the crystal's structure and ground state.", "Tb is calculated as trivalent, with its 4f electrons held in the core, so their moment and levels are left out. Its PAW file is pslibrary's, regenerated with an added f projector that was set by agreement with VASP."], "values": {"filled_shells": {"Tb 5d": {"electrons_per_atom": 2.4, "centre_eV": -3.65, "lower_mark_eV": -8.9, "upper_mark_eV": -1.0}, "Co 3d": {"electrons_per_atom": 8.1, "centre_eV": -2.4, "lower_mark_eV": -4.3, "upper_mark_eV": -1.2}, "Si 3p": {"electrons_per_atom": 2.7, "centre_eV": -4.3, "lower_mark_eV": -9.1, "upper_mark_eV": -1.4}}, "states_at_the_fermi_level_per_eV_per_atom": 0.29, "mean_states_per_eV_per_atom_in_ranges_from_the_fermi_level": {"−1.5 to 0 eV": 0.43, "−0.3 to 0 eV": 0.27, "0 to 0.3 eV": 0.33, "0 to 1.5 eV": 0.33}, "shares_at_the_fermi_level_percent": {"Si 3p": 40, "Co 3d": 28, "Tb 5d": 15, "the rest": 17}, "states_at_the_fermi_level_per_eV_per_atom_of_its_element": {"Tb 5d": 0.21, "Co 3d": 0.42, "Si 3p": 0.2}}, "structure": {"cell": {"a": 4.042, "c": 9.482}, "sites": [["Tb", "2a", 0, 0, 0], ["Co", "2a", 0, 0, 0.3434], ["Si", "2a", 0, 0, 0.5754], ["Si", "4b", 0, 0.5, 0.2423]], "relaxed_in": "r²SCAN", "starting_structure": "a calculated one from the Materials Project"}, "ground_state": {"method": "r²SCAN", "program": "our DFT code", "energy_above_hull_meV_per_atom": 0, "magnetic_order_without_4f_moments": "none"}, "notes_on_the_results": {"notes": ["Within 1.5 eV of the Fermi level the density of states, per eV and atom and averaged over about 0.1 eV, is highest (1.09) at −1.45 eV. It stays above half of that from −2.88 to −1.27 eV, which reaches beyond those 1.5 eV. Within 1.5 eV of the Fermi level it is lowest (0.26) at +0.45 eV."]}, "run_times": {"this_property": ["Our DFT code, r²SCAN single point with density of states (5 atoms, 10×10×10 k-mesh, 18×18×18 k-mesh for the density of states): 39 s on 4 vCPUs (AMD EPYC)."]}}